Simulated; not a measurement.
{"formula": "La4VOSe6", "space_group": "P6_3mc", "property": "lattice thermal conductivity", "of": {"temperature_K": 300}, "method": {"name": "the phonons' Boltzmann equation with three-phonon, four-phonon and isotope scattering but none by spins, and wave-like tunnelling between branches, on forces from r²SCAN", "program": "The DFT code, phono3py 4.13 and FourPhonon 1.3, with our own scripts for the force constants", "known_error": "In our test of r²SCAN near 300 K on 44 crystals that are bonded in three dimensions, it lay typically 13% above single crystals' measured values and 50% above polycrystals', and one in ten was off by a factor of 2. None of those was a metal or a magnet, or held hydrogen."}, "notes": ["The crystal is taken as perfectly ordered, and any mixing of its elements on one kind of site, as in a solid solution, would usually lower the conductivity, and greatly if their masses differ widely.", "The conductivity is a mean over directions, for the perfect lattice as it is at 0 K, whether or not that survives to this temperature.", "The force constants were fitted to the forces in 30 randomly displaced supercells, with Born charges found by perturbation theory with PBEsol+U, on the crystal as relaxed in that, with a U of 2.4 eV on V.", "The strongest bonds set the cubic forces' share, which says little of a loosely held atom.", "The carriers' medians are weighted by the heat that each mode carries, and that of the free path needn't be the product of the other two. These medians follow whichever modes still carry the heat, so more scattering can raise them.", "Branches are counted from the lowest at each wavevector.", "The phonons' mesh has 225 wavevectors, and a listed mode's share of the heat is that of all its equivalent wavevectors together. The modes nearest Γ also stand for the longer waves that the mesh misses, so their shares, and those of the lowest frequencies, depend on the mesh. The four-phonon rates are sampled at random, so the lifetime and share of a mode that is scattered mostly that way can be far off.", "Tunnelling between branches is in the conductivity, and is left out of the shares of the heat and of the medians.", "An element's sites are numbered in the order in which the structure lists them.", "The heat capacity and the diffusivity too are the vibrations' alone.", "Wavevectors q are in the reciprocal axes of the conventional cell.", "The remaining notes are on the crystal's structure and ground state.", "r²SCAN can choose the wrong magnetic order, or give one to a crystal that really has none."], "caution": "The crystal's structure or ground state is in some doubt; see the notes after the results.", "structure": {"cell": {"a": 9.794, "c": 7.067}, "sites": [["La", "2b", "1/3", "2/3", 0], ["La", "6c", 0.1992, 0.8008, 0.4525], ["V", "2a", 0, 0, 0.3021], ["O", "2b", "1/3", "2/3", 0.335], ["Se", "6c", 0.1207, 0.8793, 0.0565], ["Se", "6c", 0.4704, 0.5296, 0.739]], "relaxed_in": "r²SCAN", "starting_structure": "a guess, made by putting other elements into another crystal's structure, and relaxing or resizing it with learned potentials"}, "values": {"conductivity_W_per_m_K": 0.79, "conductivity_by_axis_W_per_m_K": {"a": 0.68, "b": 0.68, "c": 1.0}, "isotopically_pure_conductivity_W_per_m_K": 0.79, "conductivity_in_100_nm_grains_W_per_m_K": 0.68, "conductivity_by_axis_within_one_100_nm_grain_W_per_m_K": {"a": 0.6, "b": 0.6, "c": 0.84}, "frequency_below_which_heat_is_carried_in_100_nm_grains_cm-1": {"50%": 58, "90%": 143}, "percent_of_heat_by_the_lowest_three_branches_in_100_nm_grains": 28, "lattice_thermal_diffusivity_mm2_per_s": 0.49, "isochoric_heat_capacity_MJ_per_m3_K": 1.61, "heat_carriers": {"median_free_path_nm": 7.2, "median_speed_km_per_s": 1.5, "median_lifetime_ps": 4.4, "percent_of_heat_capacity_that_carries_half_the_heat": 0.75}, "frequency_below_which_heat_is_carried_cm-1": {"50%": 45, "90%": 132}, "percent_of_heat_by_frequency_cm-1": {"0 to 20": 15, "20 to 40": 34, "40 to 60": 11, "60 to 80": 15, "80 to 100": 7, "100 to 120": 5, "120 to 140": 4, "140 to 160": 3, "160 to 180": 2, "over 180": 4}, "percent_of_heat_by_branch": {"1": 6, "2": 22, "3": 8, "4": 4, "5": 14, "6": 3, "7 to 72": 43}, "modes_that_carry_the_most_heat": [{"branch": 2, "at": "q = (1/5, 0, 1/9)", "equivalent_wavevectors": 12, "frequency_cm-1": 22, "speed_km_per_s": 2.1, "lifetime_ps": 24, "percent_of_heat": 10.8}, {"branch": 2, "at": "q = (1/5, 0, 0)", "equivalent_wavevectors": 6, "frequency_cm-1": 18, "speed_km_per_s": 2.2, "lifetime_ps": 20, "percent_of_heat": 6.3}, {"branch": 3, "at": "q = (0, 0, 1/9)", "equivalent_wavevectors": 2, "frequency_cm-1": 23, "speed_km_per_s": 4.4, "lifetime_ps": 21, "percent_of_heat": 5.6}, {"branch": 5, "at": "q = (1/5, 0, 1/9)", "equivalent_wavevectors": 12, "frequency_cm-1": 39, "speed_km_per_s": 3.4, "lifetime_ps": 4.5, "percent_of_heat": 5.2}, {"branch": 1, "at": "q = (1/5, 0, 0)", "equivalent_wavevectors": 6, "frequency_cm-1": 15, "speed_km_per_s": 1.5, "lifetime_ps": 21, "percent_of_heat": 3.3}, {"branch": 5, "at": "q = (1/5, 0, 0)", "equivalent_wavevectors": 6, "frequency_cm-1": 34, "speed_km_per_s": 3.1, "lifetime_ps": 4.8, "percent_of_heat": 3.1}, {"branch": 5, "at": "q = (0, 0, 2/9)", "equivalent_wavevectors": 2, "frequency_cm-1": 46, "speed_km_per_s": 4.1, "lifetime_ps": 14, "percent_of_heat": 3.0}, {"branch": 11, "at": "q = (1/5, 0, 1/3)", "equivalent_wavevectors": 12, "frequency_cm-1": 71, "speed_km_per_s": 2.7, "lifetime_ps": 5.2, "percent_of_heat": 2.8}], "heat_capacity_weighted_anharmonic_linewidth_percent_of_frequency": 3.4, "that_linewidth_without_four_phonon_scattering_percent": 2.1, "cubic_forces_at_classical_thermal_displacements_percent_of_harmonic": 17, "four_phonon_percent_of_heat_carrying_phonons_scattering": 21, "tunnelling_percent_of_conductivity": 26}, "ground_state": {"method": "r²SCAN", "program": "dft", "energy_above_hull_meV_per_atom": 0, "magnetic_order": "antiferromagnetic"}, "notes_on_the_results": {"notes": ["The forces are those of the antiferromagnetic state that was calculated, at 0 K. Its spins then have less symmetry than the crystal, so the fit averages the force constants over their domains, and misses the harmonic forces by 0.6%. Heat that the spins carry is left out, and so is their scattering of phonons. That scattering would lower the lattice's part, above all where the spins are disordered. In our test at 300 K, MnF₂, MnO and MnTe, and NiO and Fe₂O₃ with a U, came out at 0.7 to 1.4 times their measured conductivities, but Cr₂O₃ at 3.4 times.", "The conductivity would be 38% higher without four-phonon scattering, and unchanged in the relaxation-time approximation.", "Our own correction for the longest sound waves, which phono3py's mesh samples poorly, gives 10% of the conductivity.", "The grains' walls are taken to scatter every phonon. The conductivity in grains includes 0.21 W/(m K) of tunnelling, which was calculated again with the walls' scattering added to the modes' widths. The values by axis within one grain include tunnelling.", "Tunnelling isn't calculated again for the mean values without four-phonon scattering and with one isotope of each element, but is held at 0.21 W/(m K).", "By the fitted force constants, the lowest optical mode at Γ is 25 cm⁻¹, moving the atoms mostly perpendicular to c, with 70% of its kinetic energy on La (66% on La1) and 30% on Se (30% on Se2); and the lowest mode of the waves that double the cell, at M, is 21 cm⁻¹, moving the atoms mostly perpendicular to c, with 66% of its kinetic energy on La (58% on La1) and 33% on Se (31% on Se2). Under 40 cm⁻¹ the fit can be off by tens of cm⁻¹, and can hide a weak instability. A mode can be low because its atoms are heavy, so these shares needn't show which atom is held most loosely.", "A separate calculation of its harmonic spectrum, by frozen waves, found no imaginary mode at its own wavevectors.", "The remaining notes are on the crystal's structure and ground state.", "Without a U, the gap in r²SCAN of a compound with moments on an open d shell can be several times too narrow."]}, "run_times": {"this_property": ["Drawing of randomly displaced supercells: 3 s on 4 vCPUs (AMD EPYC).", "r²SCAN single point, 32 runs (spin-polarised): from 1.7 min (144 atoms, 2 k-points) to 6.4 min (144 atoms, 2×2×2 k-mesh) on 16 vCPUs (AMD EPYC), summing to 1.9 h.", "r²SCAN single point, 2 runs (240 atoms, 2×2×2 k-mesh, spin-polarised): 7.7 to 7.8 min each on 32 vCPUs (AMD EPYC).", "PBEsol+U single point (48 atoms, 8 k-points, spin-polarised): 52 s on 4 vCPUs (AMD EPYC).", "PBEsol+U single point (48 atoms, 40 k-points, spin-polarised): 64 s on 16 vCPUs (AMD EPYC).", "PBEsol+U relaxation (48 atoms, 8 k-points, spin-polarised, 6 steps): 57 s on 16 vCPUs (AMD EPYC).", "PBEsol+U single point with band energies, 2 runs (48 atoms, 40 k-points, spin-polarised): 2.0 min (bands at 15 k-points) and 2.6 min (bands at 29 k-points) on 16 vCPUs (AMD EPYC).", "PBEsol+U DFPT permittivity and Born charges with their ground state (48 atoms, 18 k-points, further k-points of its own for the field's response, spin-polarised): 5.8 min on 16 vCPUs (AMD EPYC).", "phono3py and FourPhonon, phonon Boltzmann transport with three-phonon scattering and randomly sampled four-phonon processes, after a fit of force constants to given forces (24 atoms, 225 three-phonon q-points): 2.7 min on 16 vCPUs (AMD EPYC).", "Together these used 43 vCPU-hours."]}}